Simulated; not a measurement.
{"formula": "Pt3Zn5", "space_group": "Cmmm", "property": "plasma frequency and Fermi velocity", "method": {"name": "r²SCAN", "program": "The DFT code and BoltzTraP2 26.3.1", "known_error": "In our tests on 28 metals, its plasma frequencies missed the measured ones by 13% in the median and were mostly too high, most of all in the magnets Fe and FeSn, at 1.7 and 2.6 times the measured."}, "notes": ["BoltzTraP2 interpolated the bands from 777 irreducible k-points. The sums over the Fermi surface are at 300 K, without spin–orbit coupling. The plasma frequency is Drude's, unscreened. All electrons are taken to have one mean free path λ, which isn't calculated. Correlations that make electrons heavier are left out."], "structure": {"cell": {"a": 7.336, "b": 7.667, "c": 4.023}, "sites": [["Pt", "2a", 0, 0, 0], ["Pt", "4h", 0.2853, 0, 0.5], ["Zn", "2b", 0.5, 0, 0], ["Zn", "4e", 0.25, 0.25, 0], ["Zn", "4j", 0, 0.22, 0.5]], "relaxed_in": "r²SCAN", "starting_structure": "a calculated one from the Alexandria database"}, "values": {"plasma_frequency_eV": 5.76, "rms_fermi_velocity_1e5_m_per_s": 9.17, "resistivity_times_mean_free_path_1e-16_ohm_m2": 14.4, "lowest_plasma_frequency_eV": 4.86, "highest_plasma_frequency_eV": 6.58, "resistivity_times_mean_free_path_along_best_axis_1e-16_ohm_m2": 11.2, "resistivity_times_mean_free_path_along_worst_axis_1e-16_ohm_m2": 19.0}, "ground_state": {"method": "r²SCAN", "program": "dft", "energy_above_hull_meV_per_atom": 29, "magnetic_order": "none"}, "notes_on_the_results": {"notes": ["The plasma frequency is 6.58 eV along b, 5.71 along c and 4.86 along a, with a root mean square of 5.76. On their own k-mesh, these sums have 0.21 states per eV and atom at the Fermi level.", "The resistivity times λ is 11.2 × 10⁻¹⁶ Ω m² along b, 15.0 along c and 19.0 along a, with a harmonic mean of 14.4."]}, "run_times": {"this_property": ["r²SCAN single point with band energies (8 atoms, 448 k-points, bands at 124 k-points): 20 s on 4 vCPUs (AMD EPYC).", "r²SCAN single point with band energies, 4 runs (8 atoms, 448 k-points): from 9 s (bands at 300 k-points) to 14 s (bands at 777 k-points) on 16 vCPUs (AMD EPYC), summing to 47 s.", "BoltzTraP2, band interpolation and Boltzmann transport, 3 runs (8 atoms, 4 bands): from 9 s (124 irreducible k-points) to 12 s (777 irreducible k-points) on 4 vCPUs (AMD EPYC), summing to 30 s.", "Together these used 16 vCPU-minutes."]}}